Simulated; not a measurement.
{"conductor": "CoSi2 (fluorite)", "boundary": "Σ11 (113)[1-10] symmetric tilt boundary", "disorientation_deg": 50.5, "guest": "Si in place of Co", "series": ["The resistance that guests add to the Σ11 (113)[1-10] symmetric tilt boundary of CoSi2 (fluorite)", "The resistance that Si adds to conductors' grain boundaries"], "method": "Landauer transmission at zero bias between two semi-infinite perfect crystals, from plane-wave PAW DFT in our DFT code, in r²SCAN, PBEsol and LAK (the meta-GGA of Lebeda, Aschebrock and Kümmel), all on one structure. The junction's potential comes from a slab of 181 atoms, with about 15 Å or more of each crystal, k-points that span 38 Å or more, a Gaussian smearing of 0.1 eV and no search for lower electronic states. Each crystal's potential comes from a bulk run of its own. The plane waves fade out smoothly around 510 eV in r²SCAN, 390 eV in PBEsol and 570 eV in LAK. The conductance per area, G, is averaged over the electrons' energies at 300 K, with the atoms at rest, and is summed over 480 inequivalent k-points in r²SCAN, which the program refined. With G₁ and G₂ the perfect crystals' ballistic conductances, the specific resistance is 1/G − (1/G₁ + 1/G₂)/2, a formula that takes the arriving electrons' directions to be randomised. 1 fΩ m² is 10⁻¹⁵ Ω m². Those sizes and methods are of the cell with 2.13 guests per nm². The clean boundary has the same cutoffs, in its own repeat.", "structure_found_by": "The clean boundary is flat, ordered and at 0 K. 2,272 trials on interatomic potentials, ranked by the learned potential PET-MAD, proposed its forms, at the crystal's own composition. r²SCAN relaxed the best in a periodic bicrystal, whose boundaries are about 12 Å apart, and this is the lowest that ended soundly, or the simplest that ties with it. It was then set between two perfect crystals at r²SCAN's lattice, which were held at the offset of that bicrystal's grains, and r²SCAN relaxed the 18 Å between them again, in a slab with about 7 Å or more of each. At 1.07 guests per nm², a learned potential proposed the guest's sites, r²SCAN relaxed 9 of them, and the lowest sound one was taken. Each denser cell starts from that site in a smaller repeat, with no new search, so it needn't be the lowest form at its coverage, and whether it would form wasn't calculated. Every cell was relaxed as a bicrystal with guests at one of its two boundaries, whose grains could part and slide, and then between perfect crystals as the clean one was. The guests are an ordered array, and not a random one. The dilute guest had no moment over 0.1 μB, so no cell has spin.", "tests": "On 15 ordered grain boundaries in 11 conductors, 25 Å of each crystal in the slab changed the resistance by at most 0.5%. Relaxing a region about 10 Å thicker around each of those boundaries changed its resistance by at most 2%. As a second code, SIESTA with TBtrans repeated 200 of our smaller ordered boundaries in PBEsol, on the same structures and by the same formula. Of those, 95 had a guest, and 183 were drawn at random. It gave no result on 2 more. Our DFT code's whole resistance differed from SIESTA's by a median 1.3%, and by at most 20%. In seven null tests, in which the guest was the host's own atom in a shaken supercell, the resistance came within 1.5% of the clean boundary's, and our margin for a real change is twice that. Without the refined run, what the guests add in the main method moved by a median 0.2% of the clean boundary's resistance, and by at most 3%, in 51 cells of 19 cases. A null test at copper's coherent twin was then 3.6% off, so without that run the margin is 7% at a boundary that reflects under a tenth.", "lab_check": "We found no usable measurement of what a known amount of an impurity adds to a boundary's resistance. On elemental metals' clean boundaries this method missed its lab check, as in earlier studies, since real polycrystals resisted up to several times as much.", "the_dilute_site": {"about": "In r²SCAN, PBEsol and RPBE, on r²SCAN's structures, scaled to each method's lattice, at a fixed length and at 0 K. A negative energy favours the boundary over the guest's lowest such site in the bulk. In 20 tests, twice the area moved such an energy by about 0.04 eV on average (3 to 6% of the mean size), and by 0.2 eV at most. The lab check above isn't of these energies.", "sort": "in place of Co", "distance_from_the_boundary's_plane_A": 0.05, "segregation_energy_eV": {"RPBE": 0.0}}, "by_coverage": [{"guests_per_nm2": 1.07, "guests'_spacing_along_their_rows_and_between_those_A": [8.4, 11.1], "doubts": ["Some of these results are doubtful; see the notes after them."], "results": {"r²SCAN": {"specific_resistance_fOhm_m2": 2.01, "conductance_per_fOhm_m2": 0.3068, "perfect_crystal's_ballistic_conductance_per_fOhm_m2": 0.802, "percent_of_channels_reflected": 61.7, "program's_estimate_of_the_k_sum's_error_in_the_conductance_percent": 0.6}, "PBEsol": {"specific_resistance_fOhm_m2": 1.92, "conductance_per_fOhm_m2": 0.3169, "perfect_crystal's_ballistic_conductance_per_fOhm_m2": 0.811, "percent_of_channels_reflected": 60.9, "program's_estimate_of_the_k_sum's_error_in_the_conductance_percent": 0.5}, "LAK": {"specific_resistance_fOhm_m2": 2.08, "conductance_per_fOhm_m2": 0.2993, "perfect_crystal's_ballistic_conductance_per_fOhm_m2": 0.794, "percent_of_channels_reflected": 62.3, "program's_estimate_of_the_k_sum's_error_in_the_conductance_percent": 0.6}}, "clean_boundary's_specific_resistance_fOhm_m2": {"r²SCAN": 1.99, "PBEsol": 1.87, "LAK": 2.06}, "added_resistance_fOhm_m2": {"r²SCAN": 0.03, "PBEsol": 0.05, "LAK": 0.02}, "added_as_percent_of_the_clean": {"r²SCAN": 1, "PBEsol": 3, "LAK": 1}, "agreement": "The change is within our margin of 3% in every method.", "in_r²SCAN": {"guest's_neighbours_within_1.25_times_its_shortest_bonds_A": {"Co": [2.22, 2.24], "Si": [2.31, 2.34, 2.38, 2.43]}, "widening_over_the_clean_boundary_A": 0.07, "grains'_slide_from_the_start_A": 0.05, "largest_change_in_a_distance_under_3.5_A_from_the_start_A": 0.04, "guest's_Bader_charge_e": "left out, as the program doubted its basins"}, "notes_on_the_results": {"doubts": ["In r²SCAN and PBEsol and LAK this cell or the clean one lacks the second, refined self-consistent run, so their difference is less sure."]}}, {"guests_per_nm2": 2.13, "guests'_spacing_along_their_rows_and_between_those_A": [6.5, 7.2], "doubts": ["Some of these results are doubtful; see the notes after them."], "results": {"r²SCAN": {"specific_resistance_fOhm_m2": 2.04, "conductance_per_fOhm_m2": 0.3039, "perfect_crystal's_ballistic_conductance_per_fOhm_m2": 0.802, "percent_of_channels_reflected": 62.1, "program's_estimate_of_the_k_sum's_error_in_the_conductance_percent": 0.6}, "PBEsol": {"specific_resistance_fOhm_m2": 1.96, "conductance_per_fOhm_m2": 0.3134, "perfect_crystal's_ballistic_conductance_per_fOhm_m2": 0.81, "percent_of_channels_reflected": 61.3, "program's_estimate_of_the_k_sum's_error_in_the_conductance_percent": 0.6}, "LAK": {"specific_resistance_fOhm_m2": 2.11, "conductance_per_fOhm_m2": 0.2971, "perfect_crystal's_ballistic_conductance_per_fOhm_m2": 0.796, "percent_of_channels_reflected": 62.7, "program's_estimate_of_the_k_sum's_error_in_the_conductance_percent": 0.6}}, "clean_boundary's_specific_resistance_fOhm_m2": {"r²SCAN": 1.99, "PBEsol": 1.87, "LAK": 2.06}, "added_resistance_fOhm_m2": {"r²SCAN": 0.06, "PBEsol": 0.08, "LAK": 0.05}, "added_as_percent_of_the_clean": {"r²SCAN": 3, "PBEsol": 4, "LAK": 2}, "agreement": "The change is within our margin of 3% in some of the methods.", "in_r²SCAN": {"guest's_neighbours_within_1.25_times_its_shortest_bonds_A": {"Si": [2.29, 2.29, 2.44, 2.46], "Co": [2.31, 2.32]}, "widening_over_the_clean_boundary_A": 0.23, "grains'_slide_from_the_start_A": 0.26, "largest_change_in_a_distance_under_3.5_A_from_the_start_A": 0.56, "guest's_Bader_charge_e": -0.08}, "notes_on_the_results": {"doubts": ["In r²SCAN and PBEsol and LAK this cell or the clean one lacks the second, refined self-consistent run, so their difference is less sure."]}}], "the_boundary": {"about": "In r²SCAN, for the clean boundary in the periodic bicrystal. A bond joins unlike atoms within 2.88 Å. An atom is disturbed if its neighbours lie, as a root mean square, over a tenth of the shortest bond from their places in either grain.", "lattice_constants_A": [5.316, 5.316, 5.316], "energy_J_m2": 1.024, "excess_volume_A3_per_A2": 0.06, "repeat's_area_A2": 46.9, "the_boundary's_plane_is": "no mirror or glide plane", "disturbed_atoms_per_nm2": 44.8, "net_bonds_missing_per_nm2": -2.1, "shortest_distances_A": {"bicrystal": {"Co–Co": 2.54, "Co–Si": 2.19, "Si–Si": 2.24}, "bulk": {"Co–Co": 3.76, "Co–Si": 2.3, "Si–Si": 2.66}}}, "structure_at_2.13_guests_per_nm2": {"guest's_place_among_the_atoms_between_counted_from_0": 35, "repeat_in_the_plane_A": [[7.5173, 0.0, 0.0], [1.8793, 6.233, 0.0]], "lower_crystal": {"fills_the_heights_below_A": 2.796, "vectors_A": [[-3.7587, 0.0, 0.0], [1.8793, -6.233, 0.0], [1.8793, -2.8332, 1.6027]], "atoms_A": [["Co", 1.878, 0.631, 0.392], ["Si", 1.878, 1.764, 2.396], ["Si", 1.878, 4.031, 6.402]]}, "atoms_between_A": [["Si", 3.758, 3.461, 3.196], ["Si", 7.516, 3.46, 3.192], ["Co", 7.516, 1.192, 3.594], ["Co", 3.757, 1.193, 3.594], ["Si", 5.636, 5.161, 4.002], ["Si", 1.882, 5.162, 4.002], ["Si", 5.634, 0.627, 4.791], ["Si", 1.878, 0.624, 4.792], ["Co", 3.759, 4.589, 5.21], ["Co", 7.519, 4.59, 5.2], ["Si", 7.512, 2.328, 5.589], ["Si", 3.748, 2.323, 5.597], ["Si", 1.877, 4.029, 6.417], ["Si", 5.64, 4.038, 6.417], ["Co", 5.627, 1.761, 6.797], ["Co", 1.867, 1.747, 6.801], ["Si", 7.521, 5.723, 7.189], ["Si", 3.758, 5.712, 7.206], ["Si", 7.499, 1.208, 7.967], ["Si", 3.749, 1.204, 7.995], ["Co", 5.654, 5.18, 8.457], ["Co", 1.87, 5.156, 8.461], ["Si", 1.861, 2.885, 8.766], ["Si", 5.615, 2.893, 8.77], ["Si", 7.487, 4.537, 9.589], ["Si", 3.81, 4.592, 9.644], ["Co", 3.735, 2.342, 10.028], ["Co", 7.475, 2.308, 10.067], ["Si", 0.094, 0.071, 10.322], ["Si", 3.775, -0.007, 10.49], ["Si", 1.888, 1.684, 11.01], ["Si", 5.581, 1.634, 11.033], ["Co", 3.95, 5.728, 11.995], ["Si", 3.614, 3.322, 12.156], ["Si", 7.493, 3.317, 12.161], ["Si", 1.78, 4.957, 12.164], ["Co", 7.114, 5.723, 12.328], ["Si", 1.724, 1.617, 13.296], ["Si", 5.418, 1.691, 13.3], ["Si", 5.42, 6.222, 13.826], ["Si", 7.191, 0.074, 13.999], ["Co", 7.349, 2.306, 14.25], ["Co", 3.571, 2.343, 14.289], ["Si", 7.252, 4.573, 14.662], ["Si", 3.558, 4.551, 14.746], ["Si", 5.456, 2.893, 15.547], ["Si", 1.674, 2.887, 15.547], ["Co", 5.411, 5.175, 15.855], ["Co", 1.654, 5.162, 15.864], ["Si", 3.551, 1.203, 16.32], ["Si", 7.316, 1.208, 16.354], ["Si", 7.295, 5.72, 17.114], ["Si", 3.536, 5.717, 17.128], ["Co", 5.432, 1.758, 17.513], ["Co", 1.673, 1.751, 17.521], ["Si", 5.416, 4.036, 17.902], ["Si", 1.664, 4.03, 17.901], ["Si", 7.306, 2.328, 18.727], ["Si", 3.55, 2.324, 18.721], ["Co", 3.539, 4.587, 19.118], ["Co", 7.297, 4.592, 19.106], ["Si", 5.422, 0.627, 19.522], ["Si", 1.664, 0.624, 19.528], ["Si", 5.42, 5.16, 20.315], ["Si", 1.66, 5.162, 20.315], ["Co", 7.3, 1.193, 20.723], ["Co", 3.543, 1.19, 20.722], ["Si", 3.541, 3.457, 21.124], ["Si", 7.3, 3.462, 21.121]], "upper_crystal": {"fills_the_heights_above_A": 21.52, "vectors_A": [[3.7587, 0.0, 0.0], [-1.8793, 6.233, 0.0], [-1.8793, 2.8332, 1.6027]], "atoms_A": [["Co", 7.3, 5.729, 12.706], ["Si", 7.3, 4.596, 14.709], ["Si", 7.3, 2.33, 18.716]]}}, "notes_on_the_results": {"doubts": ["In r²SCAN the guest hardly binds to this boundary, if at all, so it wouldn't gather there. Its site lies 0.1 Å from the plane."]}, "run_times": ["r²SCAN relaxation between two leads, in our DFT code (121 atoms): 16 s on one H200.", "r²SCAN relaxation of a bicrystal and its third vector, in our DFT code, 2 runs (90 to 180 atoms): 98 to 103 s each on 32 vCPUs (AMD EPYC).", "r²SCAN relaxation of a bicrystal and its third vector, in our DFT code, 2 runs (90 to 180 atoms): 11 to 14 s each on one H200.", "r²SCAN relaxation between two leads, in our DFT code, 2 runs (121 to 242 atoms): 105 to 1,475 s each on 32 vCPUs (AMD EPYC, Intel Xeon).", "r²SCAN transmission in our DFT code, 2 runs (181 to 362 atoms): 137 to 367 s each on one H100.", "PBEsol transmission in our DFT code, 2 runs (181 to 362 atoms): 109 to 288 s each on one H100.", "LAK transmission in our DFT code, 2 runs (181 to 362 atoms): 169 to 426 s each on one H100.", "r²SCAN transmission in our DFT code (181 atoms): 1,387 s on 32 vCPUs (AMD EPYC).", "PBEsol transmission in our DFT code (181 atoms): 5,811 s on 32 vCPUs (Intel Xeon).", "LAK transmission in our DFT code (181 atoms): 3,809 s on 32 vCPUs (AMD EPYC)."]}